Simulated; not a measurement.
{"formula": "CaAcTcN4", "space_group": "P2_1/m", "property": "relaxed structure and formation energy", "method": {"name": "r²SCAN", "program": "dft", "known_error": "On compounds other than oxides and halides in our tests, it missed measured formation enthalpies by 0.06 eV per atom and volumes by 1.6% on average."}, "notes": ["A learned potential took the relaxation's first steps, and DFT finished it. No distortion of lower symmetry was looked for, except any that an order of spins or orbitals brings, so the crystal may be unstable against one.", "The values with spin–orbit coupling rest on a further run, with no atom moved. All the others leave it out.", "The hull is built from a list of measured and predicted phases of these elements, in the same method. Most of those were relaxed by a learned potential and then loosely by DFT, which in a few left the potential's cell as it was.", "In our tests the cohesive energies of 22 transition metals missed by 0.4 eV per atom on average, and a compound carries its elements' errors in proportion.", "The density takes Tc's mass number as 98.", "A label such as N1 counts that element's sites, in the structure's order.", "The formation energy is relative to fcc Ca, fcc Ac, hcp Tc and N₂ molecules.", "Our list of phases has no other structure of this formula, so none was compared.", "Technetium and actinium have no stable isotopes, so this crystal is radioactive.", "The gap in r²SCAN is typically 20 to 30% too narrow, by our tests."], "values": {"formation_energy_eV_per_atom": -0.98, "energy_above_hull_meV_per_atom": 0, "cohesive_energy_eV_per_atom": 5.41, "band_gap_eV": 1.88, "gap_is_direct": false, "least_direct_gap_eV": 2.01, "density_g_per_cm3": 6.03, "volume_Å3_per_atom": 16.56, "magnetic_order": "none", "formation_energy_with_spin_orbit_eV_per_atom": -0.977, "band_gap_with_spin_orbit_eV": 1.88, "least_direct_gap_with_spin_orbit_eV": 2.01, "dimensions_of_bonding": 3, "is_polar": false, "nearest_neighbours_Å": {"Tc–N": 1.76, "Ca–N": 2.42, "Ac–N": 2.61}, "neighbours": {"Ca": "8 N (6 at 2.42 to 2.83 and 2 at 3.21 Å) and 2 Tc at 3.07 and 3.16 Å [1 more N at 3.43 Å]", "Ac": "8 N at 2.61 to 3.11 Å, 3 Tc (1 at 3.39 and 2 at 3.48 Å), 2 Ca at 3.52 and 3.70 Å and 4 Ac (2 at 4.19 and 2 at 4.28 Å)", "Tc": "4 N (1 at 1.76, 2 at 1.81 and 1 at 1.82 Å), 4 Ca (1 at 3.07, 1 at 3.16 and 2 at 3.38 Å) and 3 Ac (1 at 3.39 and 2 at 3.48 Å) [TcN₄ tetrahedron, angles 103 to 112°]", "N1": "1 Tc at 1.82 Å, 1 Ca at 2.48 Å and 3 Ac (1 at 2.61 and 2 at 3.11 Å)", "N2": "1 Tc at 1.76 Å, 3 Ca (1 at 2.56 and 2 at 3.21 Å) and 1 Ac at 2.62 Å", "N3": "1 Tc at 1.81 Å, 2 Ca at 2.42 and 2.83 Å and 2 Ac at 2.67 and 2.80 Å"}, "shortest_distances_of_other_pairs_Å": {"Ca–Ca": 3.63}, "lowest_mixture_of_other_formulas": [{"formula": "Ca2TcN3", "space_group": "C2/c", "share_of_atoms": 0.429, "formation_energy_eV_per_atom": -0.889, "structure_is_from": "Alexandria"}, {"formula": "Ac3Tc2N8", "space_group": "R-3m", "share_of_atoms": 0.309, "formation_energy_eV_per_atom": -0.849, "structure_is_from": "OQMD"}, {"formula": "Ac3TcN5", "space_group": "I4/mcm", "share_of_atoms": 0.214, "formation_energy_eV_per_atom": -1.139, "structure_is_from": "OQMD"}, {"formula": "N2", "space_group": "Pa-3", "share_of_atoms": 0.048, "formation_energy_eV_per_atom": -0.016, "structure_is_from": "the Materials Project"}], "energy_above_that_mixture_meV_per_atom": -91}, "structure": {"cell": {"a": 5.852, "b": 5.878, "c": 7.142, "beta": 109.3}, "sites": [["Ca", "2e", 0.1906, 0.25, 0.0259], ["Ac", "2e", 0.2818, 0.25, 0.5635], ["Tc", "2e", 0.7471, 0.25, 0.1853], ["N", "2e", 0.5476, 0.25, 0.3334], ["N", "2e", 0.5757, 0.25, 0.9305], ["N", "4f", 0.0485, 0.5099, 0.7488]], "relaxed_in": "r²SCAN", "before_relaxation": {"source": "a calculated one from the Alexandria database", "space_group": "P2_1/m", "cell": {"a": 5.905, "b": 5.934, "c": 7.154, "beta": 109.26}, "sites": [["Ca", "2e", 0.1895, 0.25, 0.0243], ["Ac", "2e", 0.2775, 0.25, 0.5616], ["Tc", "2e", 0.7439, 0.25, 0.1855], ["N", "2e", 0.5429, 0.25, 0.3341], ["N", "2e", 0.5721, 0.25, 0.9278], ["N", "4f", 0.05, 0.5094, 0.7473]]}}, "notes_on_the_results": {"notes": ["Through its 8 N, Ca shares faces with 2 Ac, edges with 4 Ca, 2 Ac and 4 Tc, and corners with 2 Ca and 4 Ac. Through its 8 N, Ac shares faces with 2 Ca, edges with 2 Ca, 4 Ac and 3 Tc, and corners with 4 Ca, 2 Ac and 2 Tc. Through its 4 N, Tc shares edges with 4 Ca and 3 Ac, and corners with 2 Ac.", "No moments survive from a start with parallel spins.", "The band gap is indirect, from a point near k = (0.51, 0, −0.19) to Γ. The least direct gap lies at a point near k = (0.14, 0, 0). Here k is in the reciprocal axes of the conventional cell."]}, "run_times": {"relaxation_and_ground_state": ["The learned potential PET-MAD, first guess at the structure, which DFT may not use (14 atoms): 12 s on 4 vCPUs (AMD EPYC).", "r²SCAN single point, 3 runs (14 atoms): from 14 s (24 k-points) to 82 s (48 k-points, spin-polarised) on 4 vCPUs (Intel Xeon), summing to 2.7 min.", "r²SCAN relaxation (14 atoms, 48 k-points, 11 steps): 60 s on 16 vCPUs (Intel Xeon).", "r²SCAN single point with band energies (14 atoms, 40 k-points, bands at 114 k-points): 26 s on 16 vCPUs (Intel Xeon).", "r²SCAN single point with band energies, 2 runs (14 atoms, 40 k-points): 14 s (bands at 10 k-points) and 35 s (bands at 47 k-points) on 4 vCPUs (Intel Xeon).", "r²SCAN+SOC single point with band energies (14 atoms, 24 k-points, bands at 15 k-points): 57 s on 16 vCPUs (Intel Xeon).", "Together these used 53 vCPU-minutes."]}}